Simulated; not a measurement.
{"formula": "Tb2Mn12P7", "space_group": "P-6", "property": "relaxed structure and formation energy", "method": {"name": "r²SCAN", "program": "our DFT code", "known_error": "On magnetic metals in our tests, it missed measured formation enthalpies by 0.08 eV per atom and volumes by 2% on average. Its competing phases and elements may have used any of our builds. Put on one zero, their energies agreed within 0.13 meV per atom in nine of ten, but about one magnetic run in fifty ended in another state."}, "notes": ["A learned potential took the relaxation's first steps, and DFT finished it. No distortion of lower symmetry was looked for, except any that an order of spins or orbitals brings, so the crystal may be unstable against one.", "The hull is built from a list of measured and predicted phases of these elements, in the same method. Most of those were relaxed by a learned potential and then loosely by DFT, which in a few left the potential's cell as it was.", "The states at the Fermi level are averaged over about 0.1 eV.", "A label such as Tb1 counts that element's sites, in the structure's order.", "Our list of phases has no other structure of this formula, so none was compared.", "Tb is calculated as trivalent, with its 4f electrons held in the core, so their moment and levels are left out. Its PAW file is pslibrary's, regenerated with an added f projector that was set by agreement with VASP.", "Holding 4f in the core leaves false steps in formation energy from one lanthanide to the next. The energy above the hull mostly cancels these steps. A frozen 4f shell overstates the lanthanides' contraction.", "r²SCAN can give a metal moments that are too large, or that the real one lacks, and can choose the wrong order.", "r²SCAN's large moments on Mn made several metals' volumes over 5% too large in our tests."], "caution": "Some of these results are doubtful; see the notes after them.", "values": {"formation_energy_eV_per_atom": -0.767, "energy_above_hull_meV_per_atom": 0, "band_gap_eV": 0.0, "states_at_fermi_level_per_eV_per_atom": 0.53, "unenhanced_sommerfeld_coefficient_mJ_per_K2_per_mol_of_atoms": 1.24, "density_g_per_cm3": 6.67, "volume_Å3_per_atom": 14.16, "magnetic_order_without_4f_moments": "antiferromagnetic", "kind_of_order_is_decided_in_this_method": true, "net_moment_without_4f_moments_μB_per_formula_unit": 0.0, "dimensions_of_bonding": 3, "is_polar": false, "nearest_neighbours_Å": {"Mn–P": 2.31, "Tb–P": 2.89}, "neighbours": {"Tb1 and Tb2": "6 P at 2.89 Å, 12 Mn at 3.14 to 3.67 Å and 2 Tb at 3.68 Å [TbP₆ trigonal prism]", "Mn1 and Mn3": "4 P at 2.39 to 2.42 Å, 5 Mn at 2.67 to 2.90 Å and 3 Tb at 3.14 to 3.32 Å [MnP₄ tetrahedron, angles 99 to 113°]", "Mn2": "4 P (1 at 2.31, 2 at 2.40 and 1 at 2.42 Å), 7 Mn at 2.67 to 2.83 Å and 1 Tb at 3.28 Å [MnP₄ tetrahedron, angles 98 to 117°]", "Mn4": "5 P (1 at 2.53, 2 at 2.59 and 2 at 2.66 Å) and 7 Mn at 2.79 to 2.90 Å", "P1": "9 Mn (3 at 2.31 and 6 at 2.66 Å)", "P2": "7 Mn at 2.39 to 2.59 Å and 2 Tb at 2.89 Å", "P3": "7 Mn at 2.40 to 2.53 Å and 2 Tb at 2.89 Å"}, "lowest_mixture_of_other_formulas": [{"formula": "Mn2P", "space_group": "Pnma", "share_of_atoms": 0.714, "formation_energy_eV_per_atom": -0.553, "structure_is_by_analogy": true}, {"formula": "TbP", "space_group": "Fm-3m", "share_of_atoms": 0.191, "formation_energy_eV_per_atom": -1.874, "structure_is_from": "the Materials Project"}, {"formula": "Mn", "share_of_atoms": 0.095}], "energy_above_that_mixture_meV_per_atom": -14}, "structure": {"cell": {"a": 9.655, "c": 3.683}, "sites": [["Tb", "1a", 0, 0, 0], ["Tb", "1d", "1/3", "2/3", 0.5], ["Mn", "3j", 0.0984, 0.3821, 0], ["Mn", "3j", 0.392, 0.2176, 0], ["Mn", "3k", 0.0509, 0.7643, 0.5], ["Mn", "3k", 0.5361, 0.1049, 0.5], ["P", "1e", "2/3", "1/3", 0], ["P", "3j", 0.0826, 0.621, 0], ["P", "3k", 0.2492, 0.0445, 0.5]], "relaxed_in": "r²SCAN", "before_relaxation": {"source": "a calculated one from the Materials Project", "space_group": "P-6", "cell": {"a": 9.315, "c": 3.605}, "sites": [["Tb", "1a", 0, 0, 0], ["Tb", "1d", "1/3", "2/3", 0.5], ["Mn", "3j", 0.0925, 0.3822, 0], ["Mn", "3j", 0.3906, 0.2122, 0], ["Mn", "3k", 0.0561, 0.7685, 0.5], ["Mn", "3k", 0.5427, 0.1059, 0.5], ["P", "1e", "2/3", "1/3", 0], ["P", "3j", 0.0758, 0.6236, 0], ["P", "3k", 0.2587, 0.0502, 0.5]]}}, "notes_on_the_results": {"notes": ["Through its 6 P, each Tb shares faces with 2 Tb, edges with 12 Mn, and corners with 18 Mn. Through their 4 P, Mn1 and Mn3 each share edges with 3 Tb and 5 Mn, and corners with 2 Tb and 14 Mn (Mn–P–Mn 99 to 142°). Through its 4 P, Mn2 shares edges with 1 Tb and 7 Mn, and corners with 4 Tb and 12 Mn (Mn–P–Mn 100 to 142°). Through its 5 P, Mn4 shares edges with 1 Tb and 11 Mn, and corners with 4 Tb and 12 Mn (Mn–P–Mn 111 to 138°).", "The formation energy is relative to hcp Tb (taken without spin, though weak 5d moments would lower that metal by about 20 meV per atom in r²SCAN with 4f frozen), antiferromagnetic δ-Mn (lower in r²SCAN than its usual form) and black P (measured enthalpies usually start from red P or else from white P, which lies higher).", "The Mn₂P in the mixture lies 18 meV per atom below a measured form, which is in space group P-62m (COD 1539073).", "The relaxed crystal is itself among the listed phases, one from the Materials Project, and the Materials Project or the COD lists a sample in its space group.", "A non-collinear magnetic order, of which none was calculated, is likely to be lower.", "In its magnetic order, a distortion strains the crystal by up to 0.2% and shifts atoms by up to 0.04 Å, which is averaged out in the structure that is given."]}, "run_times": {"relaxation_and_ground_state": ["The learned potential PET-OMat, first guess at the structure, which DFT may not use (21 atoms): 10 s on 4 vCPUs (AMD EPYC).", "Our DFT code, r²SCAN single point (21 atoms, 63 k-points, spin-polarised): 39 s on 4 vCPUs (AMD EPYC).", "Our DFT code, r²SCAN single point, 104 runs (spin-polarised): from 13 s to 2.1 min (both of those: 21 atoms, 176 k-points, light settings) on 16 vCPUs (AMD EPYC), summing to 62 min.", "Our DFT code, r²SCAN relaxation, 9 runs (spin-polarised): from 27 s (21 atoms, 160 k-points, 2 steps) to 2.3 min (21 atoms, 176 k-points, 7 steps) on 16 vCPUs (AMD EPYC), summing to 11 min.", "Our DFT code, r²SCAN single point with band energies (42 atoms, 160 k-points, bands at 140 k-points, spin-polarised): 4.9 min on 16 vCPUs (AMD EPYC).", "Together these used 21 vCPU-hours."]}}